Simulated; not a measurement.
{"formula": "CsAlF4·2H2O", "space_group": "C2/c", "property": "Bader charges", "method": {"name": "r²SCAN, with Bader's analysis of the density", "program": "our DFT code", "known_error": "In our tests on over 100 crystals, our DFT code's and VASP's mean charges of an element differed by 0.01 e in the median, and by about 0.3 e at most, in perchlorates, where our DFT code's match a calculation with all the electrons."}, "notes": ["A Bader charge is not an oxidation state: in a salt it's usually smaller, and in an alloy it also counts how the atoms share the space.", "Our own script averages the atoms' charges, and gives any maximum of the density on a bond between two like atoms of a non-metal or metalloid to those atoms.", "The remaining notes are on the crystal's structure and ground state.", "The gap in r²SCAN is typically 20 to 30% too narrow, by our tests."], "structure": {"cell": {"a": 11.498, "b": 6.65, "c": 8.828, "beta": 123.4}, "sites": [["Cs", "4e", 0, 0.2269, 0.25], ["Al", "4c", 0.25, 0.25, 0], ["O", "8f", 0.1425, 0.3423, 0.7517], ["H", "8f", 0.0548, 0.2731, 0.6623], ["H", "8f", 0.1829, 0.4054, 0.689], ["F", "8f", 0.092, 0.1695, 0.9757], ["F", "8f", 0.2313, 0.4964, 0.0709]], "relaxed_in": "r²SCAN", "starting_structure": "a calculated one from the Materials Project"}, "values": {"mean_charges_e": {"Cs": 0.93, "Al": 2.63, "O": -1.37, "H": 0.67, "F": -0.88}, "mean_basin_volumes_Å3": {"Cs": 34.8, "Al": 3.1, "O": 16.9, "H": 1.4, "F": 15.6}}, "ground_state": {"method": "r²SCAN", "program": "our DFT code", "energy_above_hull_meV_per_atom": 0, "magnetic_order": "none"}, "run_times": {"this_property": ["Our DFT code, r²SCAN single point with Bader charges (24 atoms, 144 k-points): 11 s on 16 vCPUs (AMD EPYC)."]}}